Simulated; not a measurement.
{"material": "amorphous SiO₂/largely crystalline HfO₂ with an oxide layer of 50% Ba and 50% La", "family": "dipole layers between amorphous silica and largely crystalline hafnia", "design": {"dopant": "Ba", "codopant": "La", "share": 50}, "added_cations_1e14_per_cm2": {"Ba": 3.63, "La": 3.63}, "method": "Learned potentials made this structure. NEP89 quenched the two films, and PET-MAD relaxed them, and then, with every mass set to 25 u, melted the middle of the stack at 5000 K, held it at 3200 K for 4.5 ps, cooled it to 1400 K in 9 ps and then to 100 K, and relaxed it. r²SCAN at 500 eV (PAW, Γ point, dipole correction) then relaxed it for up to 12 steps, towards 0.12 eV/Å. Atoms tagged 0 stayed where the potentials put them, and those tagged 2 moved as one body. The undoped stacks' and crystalline oxides' values were calculated beforehand in the DFT code, with the same PAW files. A threshold shift is the vacuum step of a blank, which is the same stack with a layer of HfO₂, less this stack's.", "check_against_measurements": "This method missed its check: for six elements, differences between mean shifts were 0.32 V off, where 0.25 was allowed and predicting no change gives 0.44. That supports a large change's direction, and not its size. The other quantities are unchecked. No measured shift was compared for Ba.", "limits": "There is no silicon channel, gate metal or fixed charge, and the layer was put at the interface by hand. The potentials have no explicit long-range electrostatics. PET-MAD's energies favour large dipoles more than r²SCAN's do, so it probably exaggerates differences between layers. The slab's free faces can set its gap. The melt's height is fixed by an assumed volume for each oxide, which the added thickness mostly repeats.", "note": "This is one small glass. Its step scatters from glass to glass by 0.6 to 1.2 V, depending on the layer, so only the mean of many is a prediction. A state's shares are as the DFT code divides it among the atoms, and another division would give other shares.", "zero_of_the_shifts": "The blank only adds HfO₂ to HfO₂, which should shift nothing, yet its vacuum step lies 0.26 ± 0.05 V from that of the stack with no layer, for an unknown cause. So the zero of these shifts is unsure by about that much, and those from the blank were mostly more negative than the measured ones.", "threshold_shift_of_all_cells_V": {"mean": -1.017, "standard_error": 0.071, "cells": 128, "mean_from_the_stack_with_no_layer": -0.752}, "r2SCAN": {"vacuum_step_hafnia_less_silica_eV": 0.603, "slab_gap_eV": 3.356, "highest_filled_state_shares": {"O": 0.93, "Si": 0.02, "Hf": 0.02, "Ba": 0.04, "La": 0.0}, "lowest_empty_state_shares": {"O": 0.63, "Si": 0.36, "Hf": 0.0, "Ba": 0.0, "La": 0.0}, "threshold_shift_V": -2.211, "largest_force_left_eV_per_angstrom": 0.056, "dopants": {"Ba": {"effective_coordination_number": 6.45, "oxygen_bond_angstrom": 2.752, "share_of_its_oxygens_on_Si": 0.73, "share_of_its_oxygens_on_Hf": 0.31}, "La": {"effective_coordination_number": 5.28, "oxygen_bond_angstrom": 2.44, "share_of_its_oxygens_on_Si": 0.67, "share_of_its_oxygens_on_Hf": 0.48}}, "Si_O_Si_bridges": 38, "oxygens_on_one_Si": 19, "O_O_bonds": 0}, "structure_from_the_learned_potentials": {"cell_angstrom": [10.5, 10.5, 30.0], "elements": "O O O Si O Si O Si O O O Si Si O Si O Si O O Si O O O Si Si O O O Si Si O Si O Si O Si O Si O Si O O Si O Si O O O O Si O O O O O O O O O O Si O Si O Si O O O O O Si O Hf Hf O Hf O O O O O O Hf O Hf Hf O Hf O Hf O O O O O Hf Hf Hf O O Hf O Hf O O O O Hf Hf O O O Hf O O O Hf O O Hf O O O Hf O O O O O O Hf O Hf O O O Hf O O Hf O O Hf O O O Ba La O Ba O O La La O Ba O O O Ba O La", "tags": "111010011010001111101001000000111001010101100100101101010011110010001110222112122122121111221112111212121121212122121122212221212111212212121221111111111111111111", "positions_angstrom": [[2.447, 5.982, 10.099], [6.184, 1.153, 12.812], [4.641, 0.097, 10.005], [3.048, 6.274, 8.687], [0.179, 1.892, 14.601], [3.704, 4.766, 6.222], [3.866, 1.414, 7.732], [3.587, 10.296, 11.25], [4.388, 8.613, 14.746], [5.513, 8.206, 5.607], [6.491, 8.538, 9.959], [8.765, 9.824, 6.54], [5.03, 0.634, 8.549], [2.208, 0.648, 5.783], [3.916, 4.794, 13.321], [2.642, 2.986, 16.276], [5.618, 8.0, 8.826], [3.938, 8.941, 12.118], [8.411, 1.672, 10.148], [8.962, 6.721, 6.731], [0.971, 4.917, 11.818], [8.94, 5.704, 8.01], [10.147, 10.12, 5.695], [2.315, 4.647, 11.037], [7.987, 1.631, 8.526], [7.657, 6.452, 5.76], [0.04, 3.918, 9.168], [5.44, 9.821, 7.657], [5.764, 9.775, 6.05], [8.961, 4.293, 8.807], [3.751, 4.602, 11.714], [5.407, 9.007, 15.997], [0.831, 1.418, 8.986], [3.611, 1.467, 6.132], [2.461, 5.691, 5.619], [4.748, 7.987, 13.297], [8.666, 0.412, 7.729], [9.088, 2.072, 11.665], [1.766, 6.825, 7.866], [0.878, 10.333, 9.364], [6.324, 6.992, 7.804], [8.199, 4.659, 10.138], [4.8, 1.8, 13.254], [6.371, 1.542, 8.599], [6.106, 6.777, 6.199], [0.807, 8.127, 12.798], [8.414, 3.063, 7.877], [5.112, 5.533, 5.796], [2.157, 10.153, 10.474], [1.471, 6.856, 6.256], [6.291, 8.088, 12.942], [10.164, 9.608, 10.042], [4.819, 0.511, 5.455], [3.595, 1.114, 12.249], [8.879, 8.308, 7.136], [4.358, 1.375, 14.745], [3.632, 4.993, 7.842], [3.628, 3.132, 5.809], [8.623, 3.252, 12.65], [0.202, 2.283, 11.345], [9.845, 7.748, 13.39], [6.645, 9.926, 15.544], [1.202, 9.896, 6.202], [1.726, 8.403, 5.722], [3.465, 1.587, 16.09], [1.096, 9.805, 7.806], [4.09, 7.516, 8.885], [7.354, 10.024, 5.723], [9.504, 9.119, 14.251], [2.306, 3.292, 10.131], [0.82, 2.718, 9.908], [10.402, 6.494, 5.989], [4.049, 9.302, 24.111], [9.306, 9.297, 24.123], [5.196, 0.549, 24.545], [2.841, 9.365, 20.399], [7.047, 7.579, 20.747], [0.27, 2.297, 22.726], [4.608, 6.099, 19.245], [5.522, 5.801, 22.726], [5.192, 4.051, 24.54], [4.56, 1.713, 17.308], [4.045, 5.798, 24.11], [8.052, 2.297, 22.54], [5.319, 0.351, 18.717], [1.387, 0.549, 23.008], [1.846, 5.868, 18.734], [5.831, 7.569, 18.747], [5.973, 7.609, 16.719], [0.487, 7.26, 19.049], [0.273, 9.298, 22.728], [8.047, 5.8, 22.539], [1.454, 0.46, 20.873], [7.286, 4.053, 16.573], [6.845, 4.061, 20.947], [1.382, 7.547, 23.004], [8.047, 5.697, 20.427], [2.465, 2.329, 20.276], [9.823, 6.416, 20.361], [2.756, 0.553, 24.484], [0.808, 2.06, 16.535], [10.449, 7.543, 24.538], [2.927, 5.52, 20.27], [5.192, 7.549, 24.541], [4.623, 8.858, 19.782], [6.72, 0.536, 20.895], [8.01, 0.549, 24.501], [8.022, 9.485, 20.408], [4.046, 2.298, 24.113], [4.556, 6.323, 13.369], [2.795, 5.795, 22.521], [9.611, 6.346, 14.18], [1.383, 4.047, 23.006], [2.801, 9.31, 22.523], [9.864, 6.55, 17.519], [5.527, 9.302, 22.731], [7.792, 2.339, 20.308], [7.282, 6.036, 18.587], [2.752, 4.05, 24.479], [9.304, 2.294, 24.123], [0.267, 5.796, 22.723], [10.199, 3.775, 16.437], [8.007, 7.549, 24.496], [6.637, 4.049, 23.022], [10.449, 4.046, 24.54], [3.806, 3.671, 19.697], [2.799, 2.296, 22.522], [10.002, 0.587, 17.211], [2.753, 7.551, 24.473], [6.552, 2.063, 18.8], [0.218, 0.207, 19.027], [1.582, 4.044, 20.937], [9.301, 5.795, 24.122], [6.943, 9.451, 18.718], [8.006, 4.048, 24.496], [8.056, 9.306, 22.54], [8.869, 4.776, 17.498], [10.453, 0.546, 24.543], [1.927, 7.511, 20.836], [6.641, 0.55, 23.025], [3.813, 0.768, 19.957], [5.526, 2.299, 22.732], [6.636, 7.55, 23.023], [4.968, 3.486, 13.484], [9.17, 0.82, 20.181], [8.822, 3.904, 19.325], [7.777, 1.741, 14.986], [0.356, 4.34, 14.007], [9.108, 0.69, 12.524], [8.627, 8.638, 16.582], [9.588, 8.932, 19.278], [1.275, 1.964, 18.678], [7.49, 9.655, 11.863], [0.768, 10.466, 13.485], [8.81, 7.676, 12.098], [10.448, 7.076, 10.299], [2.204, 0.554, 15.985], [4.601, 9.656, 17.247], [1.59, 9.162, 18.815], [7.28, 5.477, 12.334], [2.587, 4.689, 14.143], [5.358, 3.98, 17.932]]}, "structure_after_r2SCAN": {"cell_angstrom": [10.5, 10.5, 30.0], "elements": "O O O Si O Si O Si O O O Si Si O Si O Si O O Si O O O Si Si O O O Si Si O Si O Si O Si O Si O Si O O Si O Si O O O O Si O O O O O O O O O O Si O Si O Si O O O O O Si O Hf Hf O Hf O O O O O O Hf O Hf Hf O Hf O Hf O O O O O Hf Hf Hf O O Hf O Hf O O O O Hf Hf O O O Hf O O O Hf O O Hf O O O Hf O O O O O O Hf O Hf O O O Hf O O Hf O O Hf O O O Ba La O Ba O O La La O Ba O O O Ba O La", "tags": "111010011010001111101001000000111001010101100100101101010011110010001110222112122122121111221112111212121121212122121122212221212111212212121221111111111111111111", "positions_angstrom": [[2.481, 5.925, 10.102], [6.086, 0.903, 12.878], [4.599, 0.062, 9.979], [3.048, 6.274, 8.687], [0.098, 1.689, 14.487], [3.704, 4.766, 6.222], [3.866, 1.414, 7.732], [3.546, 10.185, 11.209], [4.084, 8.363, 14.652], [5.513, 8.206, 5.607], [6.482, 8.562, 9.942], [8.765, 9.824, 6.54], [5.03, 0.634, 8.549], [2.208, 0.648, 5.783], [3.837, 4.56, 13.301], [2.419, 2.503, 16.377], [5.614, 8.005, 8.82], [3.878, 8.787, 12.017], [8.399, 1.649, 10.13], [8.962, 6.721, 6.731], [0.974, 4.834, 11.816], [8.94, 5.704, 8.01], [10.147, 10.12, 5.695], [2.301, 4.562, 11.005], [7.987, 1.631, 8.526], [7.657, 6.452, 5.76], [0.04, 3.918, 9.168], [5.44, 9.821, 7.657], [5.764, 9.775, 6.05], [8.961, 4.293, 8.807], [3.728, 4.421, 11.682], [5.075, 8.486, 15.974], [0.74, 1.367, 8.996], [3.611, 1.467, 6.132], [2.461, 5.691, 5.619], [4.594, 7.78, 13.233], [8.666, 0.412, 7.729], [9.061, 1.954, 11.658], [1.766, 6.825, 7.866], [0.832, 10.28, 9.365], [6.324, 6.992, 7.804], [8.172, 4.639, 10.122], [4.713, 1.607, 13.272], [6.371, 1.542, 8.599], [6.106, 6.777, 6.199], [0.644, 7.891, 12.8], [8.414, 3.063, 7.877], [5.112, 5.533, 5.796], [2.123, 10.068, 10.428], [1.471, 6.856, 6.256], [6.158, 7.881, 12.989], [10.133, 9.505, 10.009], [4.819, 0.511, 5.455], [3.526, 0.966, 12.236], [8.879, 8.308, 7.136], [4.192, 1.203, 14.742], [3.632, 4.993, 7.842], [3.628, 3.132, 5.809], [8.588, 3.121, 12.648], [0.165, 2.236, 11.344], [9.654, 7.502, 13.312], [6.235, 9.564, 15.729], [1.202, 9.896, 6.202], [1.726, 8.403, 5.722], [3.176, 1.101, 16.003], [1.096, 9.805, 7.806], [4.09, 7.516, 8.885], [7.354, 10.024, 5.723], [9.188, 8.884, 14.09], [2.27, 3.226, 10.072], [0.772, 2.677, 9.904], [10.402, 6.494, 5.989], [3.516, 8.597, 23.961], [8.772, 8.592, 23.973], [4.662, -0.156, 24.395], [2.365, 8.685, 20.265], [6.509, 6.904, 20.612], [-0.264, 1.592, 22.576], [4.006, 5.474, 18.93], [4.988, 5.096, 22.576], [4.658, 3.347, 24.39], [4.125, 0.891, 17.291], [3.512, 5.094, 23.96], [7.518, 1.592, 22.39], [4.925, -0.332, 18.742], [0.854, -0.156, 22.858], [1.235, 5.138, 18.611], [5.263, 6.966, 18.501], [5.698, 7.02, 16.444], [-0.022, 6.636, 18.919], [-0.261, 8.594, 22.578], [7.514, 5.096, 22.389], [0.948, -0.22, 20.714], [6.862, 3.407, 16.452], [6.326, 3.379, 20.795], [0.848, 6.843, 22.854], [7.481, 5.065, 20.296], [2.053, 1.655, 20.195], [9.228, 5.885, 20.216], [2.222, -0.151, 24.333], [0.514, 1.647, 16.5], [9.916, 6.839, 24.388], [2.391, 4.856, 20.098], [4.658, 6.845, 24.391], [4.168, 8.159, 19.769], [6.244, -0.176, 20.723], [7.476, -0.155, 24.351], [7.584, 8.779, 20.26], [3.513, 1.594, 23.962], [4.396, 6.123, 13.327], [2.261, 5.091, 22.371], [9.435, 6.11, 14.117], [0.85, 3.342, 22.855], [2.267, 8.605, 22.373], [9.346, 5.974, 17.375], [4.994, 8.597, 22.581], [7.347, 1.689, 20.178], [6.704, 5.353, 18.437], [2.219, 3.346, 24.329], [8.77, 1.59, 23.972], [-0.267, 5.091, 22.572], [9.789, 3.233, 16.413], [7.473, 6.845, 24.346], [6.104, 3.345, 22.872], [9.915, 3.341, 24.39], [3.362, 3.027, 19.623], [2.266, 1.592, 22.372], [9.703, 0.102, 16.989], [2.219, 6.846, 24.323], [6.117, 1.404, 18.688], [-0.216, -0.406, 18.859], [1.087, 3.348, 20.789], [8.768, 5.09, 23.972], [6.514, 8.743, 18.606], [7.472, 3.344, 24.346], [7.522, 8.602, 22.39], [8.372, 4.2, 17.422], [9.92, -0.159, 24.393], [1.406, 6.821, 20.671], [6.108, -0.154, 22.875], [3.374, 0.072, 19.938], [4.992, 1.594, 22.582], [6.103, 6.845, 22.873], [4.917, 3.274, 13.443], [8.704, 0.163, 19.998], [8.345, 3.279, 19.218], [7.63, 1.288, 15.094], [0.226, 4.068, 13.96], [9.062, 0.546, 12.446], [8.254, 8.089, 16.385], [9.136, 8.341, 19.049], [0.921, 1.321, 18.559], [7.443, 9.459, 11.957], [0.676, 10.202, 13.501], [8.677, 7.403, 11.986], [10.432, 6.973, 10.289], [1.918, 0.12, 15.683], [4.22, 8.741, 17.352], [1.134, 8.517, 18.656], [7.156, 5.264, 12.346], [2.529, 4.337, 14.136], [4.861, 3.34, 17.827]]}, "run_times": ["melt and quench of 2 cells with the learned potential PET-MAD, 64 runs (162 atoms): 1,986 to 5,332 s each on 4 vCPUs (AMD EPYC, Intel Xeon).", "r²SCAN relaxation, 128 runs (162 atoms): 138 to 1,000 s each on 16 vCPUs (AMD EPYC, Intel Xeon).", "HSE06 single point, 4 runs (162 atoms): 457 to 751 s each on 16 vCPUs (AMD EPYC)."]}